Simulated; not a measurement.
{"property": "capture of carriers at a defect's level", "host": "monoclinic HfO₂", "formula": "HfO2", "space_group": "P2_1/c", "defect": "Sr on a site of Hf next to an interstitial Cu", "symbol": "Sr_Hf–Cu_i", "level": "(-2/-3)", "series": ["Capture at the levels of Sr_Hf–Cu_i in monoclinic HfO₂", "Capture at the (-2/-3) level of Sr_Hf in monoclinic HfO₂, alone and with a neighbouring defect", "Capture at the (-2/-3) level of Cu_i in monoclinic HfO₂, alone and with a neighbouring defect"], "method": "Every value is calculated by DFT, and not measured, in our plane-wave PAW DFT code. Each is under its method's name: the screened hybrid HSE06; DD-r²SCAN, which is r²SCAN with a share of 1/ε∞ = 0.22 of unscreened exact exchange; the middle-range hybrid HISS; or plain r²SCAN, whose gap is too narrow. The cell has 144 sites, on r²SCAN's lattice, with one mean-value k-point and smooth cutoffs centred on 510 eV (HSE06 and HISS) and 540 eV (DD-r²SCAN and r²SCAN). Each charge's start came from a search of many sites, shapes and spins in r²SCAN and HSE06, on an earlier build. HSE06 relaxed those starts. To find two states that a downhill path joins, one charge's structure is then given the other charge and relaxed. Each method relaxed both states at those spins, and followed each along the line through the minima, with closed shells kept unpolarised. Lower electronic states were searched for at both minima's structures, and not at the other points. The points take a looser SCF tolerance than the default, which moved a test's energy by under 0.2 meV. Where the carrier leaves its orbital on the defect, the difference of the two curves is extended as a straight line. Levels have Kumagai and Oba's correction (Phys. Rev. B 89, 195205), and count from that method's own band edges. The ions beyond the cell are added, as a second vibration that a point charge displaces, to the relaxation energies, Huang–Rhys factors, light, barriers and cross-sections. Cross-sections follow Alkauskas, Yan and Van de Walle (Phys. Rev. B 90, 075202), on each method's anharmonic curves. All take HSE06's electron–phonon coupling with the bands within 26 meV of the edge, uncorrected for the cell's charge, and a point charge's Sommerfeld factor at HSE06's harmonic mean mass. That analysis is by our own code. There is no spin–orbit coupling, dispersion term, vibrational entropy or narrowing of the gap by vibrations.", "lab_check": {"result": "This kind missed most of the marks that were set before it was compared with measurements. Only its levels passed. The figures are HSE06's, mostly for Si, Ge and GaN, and no gate oxide or silicon nitride was checked.", "levels": "Passed in HSE06 and DD-r²SCAN, and missed in the other two. 55 of 57 were found, and missed by 0.13 eV on average (10% of the gap), and by up to 0.67. DD-r²SCAN's missed by 0.13, HISS's by 0.18 and r²SCAN's by 0.28. Differences within a host missed by 0.14 eV, which is 90% of their mean size, though those over 0.2 eV had the right sign in 93% of pairs. The only three in oxides (Ga₂O₃ and ZnO) were all about 0.4 eV too shallow (34 to 71% of their depth). HSE06's gaps of GaN and AlN are 8% too narrow, and the other hybrids' 5 to 16% too wide. Oxides' gaps may be further off.", "relaxation_energies": "Missed. 20 were too large by 0.17 eV on average (53% of the measured mean), as an offset and not a factor, and the other hybrids' were larger still. In GaN about 0.07 eV of that comes from how the measured ones are defined. Changes within a host were good to 28%, and those over 0.1 eV had the right sign in 96% of pairs. Ten phonon energies were 37% too low, largely as they leave out the ions beyond the cell.", "light": "Missed. All 16 energies were too low, by 0.45 eV on average (17%; DD-r²SCAN's missed by 12% and HISS's by 11%) and by up to 1.3 in ZnO, though changes over 0.2 eV within a host all had the right sign. Ten widths in GaN were within 11% on average, but their order was unreliable.", "cross_sections": "Missed badly. 30 of 44 got a value. The 16 that release under three times their relaxation energy were off by a median factor of 10, and by up to 10⁵. The other 14 were off by a median factor of about 6,000, and by up to 10¹⁰ or more, nearly all too low, as were all 7 at attractive centres.", "barriers": "Missed. The cross-sections' own had a value for only 11, which missed by 0.02 eV on average, or as much as their size. Of the 16 classical barriers on the curves, 8 were under 0.1 eV, and the rest were 0.12 to 2.3 eV. So a high barrier or a small cross-section here doesn't show that the real capture is slow."}, "known_error": "A random sample, of 69 levels of 25 defects, was repeated in HSE06 in a cell about twice as large, at one k-point. In gaps over 2 eV the levels moved by 0.3% of the gap on average, the relaxation energies by 1.5% of their mean and the barriers by 5% of theirs. In narrower gaps those were 1.3%, 7% and 27%, the last mostly in a few cases. Cross-sections typically moved under twofold, but at worst by over 10⁵ (in Ge). By the later, fuller set of those repeats, about one in nine distances between the minima, and one in seven Huang–Rhys factors, moved by 10% or more. Searching 26 crossings in all coordinates changed their barriers by about 20% of their mean, and lowered 5 by over 0.1 eV. In a small cell, VASP's HSE06 repeated 172 sums of the two relaxation energies to 0.3% of their mean in the wider gaps, and to 0.5% in the narrower. In one more it ended in another electronic state, and was 55% higher. A barrier that rests on an extended curve is rough. Searching 61 defects again, with three times the random moves, found a lower state at 7 of their 183 stable charges (4%).", "definitions": "Q is the mass-weighted distance along the straight line from the higher charge's minimum (x = 0) to the lower's (x = 1). A charge's relaxation energy is its energy at the other's structure above its own minimum. Its phonon energy is from the cell's curvature along Q about that minimum, and its Huang–Rhys factor counts the phonons in its relaxation. A barrier on the curves is the least classical energy at which the two states meet, with the carrier at its band's edge. Tunnelling or a crossing off the line can make a real activation energy far lower, and a repulsive centre's field adds to it. Marcus's is (released − λ)²/4λ, for the mean relaxation energy λ, where the two are within twofold. A capture is inverted if it releases more than the final charge's relaxation energy. Light's energies are vertical ones, between the level and that band's edge. They're given where they lie in the gap and both charges keep the carrier on the defect, and don't show that it glows. A width is at half height, for a Gaussian. It takes one vibration along the line for all those in the cell, and so is narrower than they would give wherever soft and stiff ones both take part. A cross-section is for direct capture by many phonons alone, into one final structure, and is the coefficient over √(3kT/m), with the density-of-states mass. It leaves out capture through excited or hydrogen-like states, other vibrations, Auger capture and light, so a real one can be far larger. The carrier is taken to be in its band, though many oxides trap holes by themselves. A host's atom between the sites, with an empty site beside it, has sometimes just swung aside by about 1 Å, with its bonds whole. A small v is a vacancy.", "notes_with_values_in_HSE06_unless_they_name_another_method": ["In this host HSE06 traps a hole with no defect, about 0.11 eV from its band's edge. So a defect binds one only by as much as its level is deeper than that.", "Some of these results are doubtful; see the notes after them."], "band_gap_eV": {"HSE06": 5.72, "DD-r²SCAN": 6.58, "HISS": 6.58, "r²SCAN": 4.59}, "level_above_valence_band_eV": {"HSE06": 4.96, "DD-r²SCAN": 5.49, "HISS": 5.72, "r²SCAN": 4.08}, "distance_between_the_minima_u½Å": {"HSE06": 6.85, "DD-r²SCAN": 7.01, "HISS": 7.14, "r²SCAN": 7.04}, "longest_move_of_an_atom_Å": {"HSE06": 0.82, "DD-r²SCAN": 0.83, "HISS": 0.84, "r²SCAN": 0.84}, "part_of_each_relaxation_energy_from_ions_beyond_the_cell_eV": 0.28, "states": [{"charge": -2, "net_spin_μB": 1, "structure_in_HSE06": "One Sr lies on a 7-fold site of Hf, with 7 O at 2.32 to 2.41 Å and 1 Cu at 2.63 Å. One Cu lies between the sites, with 4 O at 1.97 to 2.31 Å, 4 Hf at 2.62 to 2.84 Å and 1 Sr at 2.63 Å. Those two atoms are 2.63 Å apart.", "relaxation_energy_eV": {"HSE06": 1.68, "DD-r²SCAN": 1.73, "HISS": 1.79, "r²SCAN": 1.63}, "phonon_energy_meV": {"HSE06": 27, "DD-r²SCAN": 28, "HISS": 28, "r²SCAN": 27}, "Huang_Rhys_factor": {"HSE06": 54.0, "DD-r²SCAN": 56.0, "HISS": 57.0, "r²SCAN": 52.0}}, {"charge": -3, "net_spin_μB": 0, "structure_in_HSE06": "One O lies between the sites, with 3 Hf at 2.03 to 2.46 Å, 2 O at 2.34 to 2.58 Å and 1 Sr at 2.55 Å. One Sr lies on a 7-fold site of Hf, with 7 O at 2.30 to 2.55 Å and 1 Cu at 2.61 Å. One Cu lies between the sites, with 3 O at 1.97 to 2.22 Å, 1 Sr at 2.61 Å and 5 Hf at 2.66 to 2.80 Å. A 3-fold site of O is empty, 1.21 Å from the O, 2.04 Å from the Sr and 1.65 Å from the Cu.", "relaxation_energy_eV": {"HSE06": 1.02, "DD-r²SCAN": 1.07, "HISS": 1.1, "r²SCAN": 0.96}, "phonon_energy_meV": {"HSE06": 21, "DD-r²SCAN": 21, "HISS": 22, "r²SCAN": 21}, "Huang_Rhys_factor": {"HSE06": 39.0, "DD-r²SCAN": 40.0, "HISS": 41.0, "r²SCAN": 36.0}}], "electron_capture": {"reaction": "Sr_Hf–Cu_i(-2) + e⁻ → Sr_Hf–Cu_i(-3)", "centre": "repulsive", "energy_released_eV": {"HSE06": 0.76, "DD-r²SCAN": 1.09, "HISS": 0.85, "r²SCAN": 0.5}, "barrier_on_the_curves_eV": {"HSE06": 0.04, "DD-r²SCAN": 0.0, "HISS": 0.04}, "Marcus's_barrier_eV": {"HSE06": 0.07, "DD-r²SCAN": 0.02, "HISS": 0.06, "r²SCAN": 0.12}, "absorbed_light_that_frees_the_carrier_eV": {"HSE06": 2.43, "DD-r²SCAN": 2.82, "HISS": 2.65, "r²SCAN": 2.13}, "direct_multiphonon_cross_section_at_300_K_cm²": {"HSE06": 1.8e-18, "DD-r²SCAN": 5.4e-18, "HISS": 2.5e-18, "r²SCAN": 5.1e-20}, "its_range_among_the_hybrids_in_decades": 0.5, "in_HSE06": {"coupling_eV_per_u½Å": 0.014, "coupling_taken_at": "Sr_Hf–Cu_i(-3)", "Sommerfeld_factor_at_300_K": 0.00016, "coefficient_at_300_K_cm³_per_s": 1.7e-11, "cross_section_cm²": {"150 K": 1.1e-19, "450 K": 6.7e-18}, "its_activation_energy_near_300_K_eV": 0.09}}, "hole_capture": {"reaction": "Sr_Hf–Cu_i(-3) + h⁺ → Sr_Hf–Cu_i(-2)", "centre": "attractive", "energy_released_eV": {"HSE06": 4.96, "DD-r²SCAN": 5.49, "HISS": 5.72, "r²SCAN": 4.08}, "barrier_on_the_curves_eV": {"HSE06": "over 2.5", "DD-r²SCAN": "over 2.5", "HISS": "over 2.5", "r²SCAN": "over 2.5"}, "Marcus's_barrier_eV": {"HSE06": 2.41, "DD-r²SCAN": "over 2.5", "HISS": "over 2.5", "r²SCAN": 1.5}, "emitted_light_eV": {"HSE06": 3.28, "DD-r²SCAN": 3.76, "HISS": 3.93, "r²SCAN": 2.46}, "its_width_at_0_K_eV": {"HSE06": 0.44, "DD-r²SCAN": 0.44, "HISS": 0.45, "r²SCAN": 0.43}, "absorbed_light_that_frees_the_carrier_eV": {"DD-r²SCAN": 6.56}, "doubts_on_the_cross_section": "An attractive centre often captures much faster through its hydrogen-like states.", "direct_multiphonon_cross_section_at_300_K_cm²": {"HSE06": "under 1e-24", "DD-r²SCAN": "under 1e-24", "HISS": "under 1e-24", "r²SCAN": "under 1e-24"}, "in_HSE06": {"coupling_eV_per_u½Å": 0.0027, "coupling_taken_at": "Sr_Hf–Cu_i(-2)", "Sommerfeld_factor_at_300_K": 45.0}}, "agreement_between_methods": {"the_level_lies": {"in the gap's upper half": "HSE06, DD-r²SCAN, HISS and r²SCAN"}, "the_lower_barrier_on_the_curves_is": {"the electron's": "HSE06, DD-r²SCAN, HISS and r²SCAN"}, "the_electron's_capture_is": {"not inverted": "HSE06, HISS and r²SCAN", "inverted": "DD-r²SCAN"}, "the_hole's_capture_is": {"inverted": "HSE06, DD-r²SCAN, HISS and r²SCAN"}, "range_of_λ_among_the_hybrids_as_percent_of_its_mean": 7}, "atoms_in_HSE06": {"orbital_that_takes_the_carrier": "By Löwdin's projections at x = 0.43 and one k-point, which can make like atoms differ, it has 21% on Cu1 (mostly s), 18% on Hf2 (mostly d), 14% on Hf1 (mostly d), 9% on Hf3 (mostly d) and 8% on O2 (mostly p), and 3% on the half of the atoms that is furthest from the defect.", "bonds_and_near_distances_that_change_most_Å_from_-2_to_-3": ["O2–Hf5 3.424 → 2.458", "O2–Cu1 1.974 → 2.849", "O2–Sr1 2.342 → 2.550", "Hf2–O12 2.242 → 2.396", "Hf3–Cu1 2.837 → 2.684", "Hf4–Cu1 2.953 → 2.805"], "columns": "atom | place at x = 0, in Å from the defect's middle | move to x = 1, in Å | moments at x = 0 and 1, in μB | Bader charges likewise", "nearest_atoms": ["Sr1 | -1.27 0.05 0.36 | 0.11 0.10 -0.03 | 0.01 0.00 | 1.54 1.52", "Cu1 | 1.27 -0.05 -0.36 | 0.10 -0.11 0.11 | 0.21 0.00 | 0.30 -0.21", "O1 | 0.16 -1.67 -0.44 | 0.00 -0.04 0.01 | 0.01 0.00 | -1.34 -1.33", "O2 | 0.61 1.37 0.85 | -0.29 0.62 0.45 | 0.07 0.00 | -1.31 -1.37", "O3 | 2.98 -1.13 -1.36 | -0.05 0.00 0.00 | 0.06 0.00 | -1.40 -1.40", "O4 | 2.46 -1.16 1.27 | 0.07 -0.10 0.01 | 0.01 0.00 | -1.42 -1.40", "O5 | -1.84 1.62 -1.25 | -0.02 0.04 -0.02 | 0.00 0.00 | -1.40 -1.41", "O6 | -2.85 -1.28 1.46 | 0.06 0.06 -0.04 | 0.00 0.00 | -1.41 -1.41", "O7 | -2.38 1.70 1.63 | -0.04 0.00 -0.01 | 0.00 0.00 | -1.39 -1.39", "O8 | -0.29 -0.70 2.42 | 0.07 -0.05 -0.12 | 0.00 0.00 | -1.35 -1.35", "O9 | -2.31 -1.16 -1.45 | 0.03 0.03 0.01 | 0.00 0.00 | -1.41 -1.41", "Hf1 | 2.27 0.43 -2.74 | -0.03 0.04 0.04 | 0.20 0.00 | 2.61 2.68", "Hf2 | 1.86 2.57 -0.18 | -0.15 -0.07 0.09 | 0.12 0.00 | 2.66 2.56", "O10 | 1.13 2.05 -2.12 | -0.05 0.00 0.02 | 0.04 0.00 | -1.37 -1.37", "Hf3 | 4.03 0.01 0.29 | -0.04 0.01 0.01 | 0.07 0.00 | 2.71 2.70", "Hf4 | 1.34 0.46 2.55 | -0.02 0.05 -0.08 | 0.01 0.00 | 2.74 2.66", "O11 | 0.15 1.92 3.31 | -0.10 -0.28 0.29 | 0.00 0.00 | -1.35 -1.33", "Hf5 | -1.53 3.04 2.94 | 0.20 -0.11 -0.09 | 0.00 0.00 | 2.76 2.77", "O12 | 2.94 4.17 -1.32 | -0.01 -0.01 0.01 | 0.00 0.00 | -1.41 -1.41"]}, "curves_in_HSE06": {"columns": "x | Q in u½Å | the cell's energy in eV above its own minimum, of Sr_Hf–Cu_i(-2) | of Sr_Hf–Cu_i(-3). Brackets mark a point that the curve leaves out, as one charge's electrons are changing their state there or before it, and a dash one that wasn't obtained.", "points": ["-0.55 | -3.74 | 2.675 | (3.861)", "-0.44 | -3.01 | 1.462 | (2.592)", "-0.32 | -2.20 | 0.643 | 1.693", "-0.22 | -1.51 | 0.262 | 1.232", "0.00 | 0.00 | 0.000 | 0.741", "0.14 | 0.98 | 0.065 | 0.607", "0.29 | 1.96 | 0.214 | 0.509", "0.43 | 2.94 | 0.403 | 0.400", "0.57 | 3.91 | 0.610 | 0.272", "0.71 | 4.89 | 0.835 | 0.143", "0.86 | 5.87 | 1.089 | 0.042", "1.00 | 6.85 | 1.393 | 0.000", "1.27 | 8.70 | 2.226 | 0.225", "1.43 | 9.76 | 2.975 | 0.650", "1.58 | 10.86 | 4.110 | 1.467", "1.73 | 11.82 | 5.593 | 2.683"]}, "host_crystal": {"primitive_cell_Å": ["5.1136 0.0000 -0.0068", "0.0000 5.1816 0.0000", "-0.8647 0.0000 5.2237"], "supercell_matrix": [[-1, 2, -1], [1, 2, 1], [2, -1, -1]], "nearest_image_Å": 12.4, "means_over_directions_in_r²SCAN": {"optical_permittivity": 4.55, "static_permittivity": 17.6, "mean_longitudinal_optical_phonon_meV": 83}, "masses_of_one_band_and_valley_in_HSE06": {"electron": {"density_of_states": 1.6, "harmonic_mean": 1.3}, "hole": {"density_of_states": 3.1, "harmonic_mean": 2.7}}}, "notes_on_the_results": {"notes_with_values_in_HSE06_unless_they_name_another_method": ["Sr_Hf–Cu_i(-2) is never the lowest charge (a negative U), by at least 0.23 eV: -1 and -3 are equal at 5.20 eV from the valence band's edge.", "In HSE06, DD-r²SCAN, HISS and r²SCAN an atom moves by over 0.6 Å, so one straight vibration describes the change only roughly."]}, "run_times": ["HSE06 relaxation and search for lower electronic states in our DFT code, 3 runs (145 atoms): 33 to 44 s each on one H100.", "HSE06 in our DFT code: both charges' relaxations, the points of both curves, and the searches for lower electronic states (145 atoms): 341 s on one H100.", "HSE06 relaxation of the perfect supercell, and band edges in the primitive cell, in our DFT code (144 atoms): 19 s on one H200.", "HSE06 electron–phonon couplings with the band edges in our DFT code (145 atoms): 170 s on one H100.", "DD-r²SCAN in our DFT code: both charges' relaxations, the points of both curves, and the searches for lower electronic states (145 atoms): 423 s on one H100.", "DD-r²SCAN relaxation of the perfect supercell, and band edges in the primitive cell, in our DFT code (144 atoms): 17 s on one H200.", "HISS in our DFT code: both charges' relaxations, the points of both curves, and the searches for lower electronic states (145 atoms): 370 s on one H100.", "HISS relaxation of the perfect supercell, and band edges in the primitive cell, in our DFT code (144 atoms): 49 s on one H200.", "r²SCAN in our DFT code: both charges' relaxations, the points of both curves, and the searches for lower electronic states (145 atoms): 1,748 s on 32 vCPUs (AMD EPYC 9755).", "r²SCAN relaxation of the perfect supercell, and band edges in the primitive cell, in our DFT code (144 atoms): 20 s on 32 vCPUs (AMD EPYC)."]}